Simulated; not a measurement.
{"reaction": "[Cu(C₆H₅O₃)(H₂O)₄]⁺ + e⁻ ⇌ [Cu(C₆H₅O₃)(H₂O)₂] + 2 H₂O", "what": "Reduction of Cu(II) with 1 × maltolate, at a net charge of +1, to Cu(I), with no proton", "ligand": {"name": "maltolate", "as_a_neutral_molecule": "C₆H₆O₃", "SMILES_without_its_movable_protons,_and_with_its_donors_numbered": "Cc1occc(=[O:1])c1[O-:2]"}, "about": "An equilibrium in water at 25 °C and infinite dilution, of the sort that decides what wet etches, cleans and polishes dissolve and keep in solution. A complex here has one central atom, and is given in its lowest form found, with whatever number of bound waters that has. Ions and ligands are crossed to fill series, so many of these species would really precipitate, polymerise or react further, or form too slowly to be seen, and none of that is considered.", "series": ["Reduction of M(II) with 1 × maltolate, at a net charge of +1, to M(I), with no proton", "Reduction of Cu(II) with 1 × L, at a net charge of +1, to Cu(I), with no proton", "Reduction of Cu(II) with n × maltolate, at a net charge of +2 − n, to Cu(I), with no proton", "Reduction of Cu(II) with 1 × maltolate, at a net charge of q, to Cu(I), with no proton"], "method": {"solvent": "There are two models of the water, both inside a continuum. The fuller one gives each solute 12 explicit outer waters, beyond any that are bound to its centre. The other has no outer waters. The continuum has no hydrogen bonds, and hydrates small or highly charged ions too weakly, so without outer waters a reaction that neutralises charge is often too favourable by many powers of ten.", "structures": "The learned potential OrbMol-v2, with a cheap continuum and corrections from DFT, searched the number of bound waters, the donors, the protons' places, the shape and the conformation. The lowest forms were then relaxed in B3LYP-D4 by PySCF, in C-PCM water with SMD's radii, with def2-SVP on H to F, def2-TZVP on heavier atoms (less the main groups' f functions), and diffuse functions on N, chalcogens and halogens. They were ranked by their free energy in ωB97M-V, the main method, less 8 kJ/mol for each bound water, which is our estimate of its gain from outer waters. The lowest was given outer waters, as were any close second and any likely form with one or two more bound waters, which may last only among outer ones. The lowest of those was then taken, by that method and the potential's vibrations, or by DFT's own where those were in doubt. It's used in every method. The model with no outer waters uses the form from which that cluster was begun, which needn't be its own lowest. Except under its clusters, a species is described below as it is with no outer waters.", "outer_waters": "The learned potential searched about 250 arrangements of the outer waters on that form, and B3LYP-D4 relaxed the whole of the likeliest cluster in which the solute keeps its protons and ligands. Its vibrations are from one-sided differences of DFT's forces, less the potential's estimate of their anharmonic error. A solute X has the chemical potential of X(H₂O)₁₂, less that of (H₂O)₁₂ at a twelfth of the liquid's concentration. One minimum so stands for the liquid's many arrangements. Bound waters may come off as it relaxes, which leaves more than 12 outer ones, and those further ones are subtracted at water's own chemical potential. The solute's conformation isn't searched again among the waters, so it may keep an inner hydrogen bond that they would really open. A free ligand, or an ion with only water's ligands, usually has the mean of two or three independent searches. Any CCSD(T) value with outer waters is ωB97M-V's, plus what CCSD(T) changes in the reaction without them, in which each proton is for this counted as H₃O⁺ less H₂O. There is none if a species has another form among the waters.", "free_energies": "All methods share the terms for nuclear motion: a rigid rotor with B3LYP-D4's unscaled harmonic vibrations, from differences of its forces, with Grimme's free-rotor entropy for modes under about 100 cm⁻¹. Small imaginary wavenumbers, which waters' nearly free turns often give, count as real. The terms include the spin's multiplicity and the symmetry number, which for a complex and its clusters is that of its donors on the nearest ideal polyhedron, halved if it's chiral and its ligand isn't. A linear complex has the whole molecule's, if that is larger. Other forms, conformers and orbital degeneracy aren't counted. Solutes are at 1 mol/L, and water is the pure liquid.", "energies": "Final energies are single points by PySCF, in the def2-TZVPD basis with density fitting, in SMD's continuum of water at 25 °C, with SMD18's radii for Br and I and at least 2 Å for each metal. Elements past Kr have def2's scalar-relativistic core potentials, and there is no other relativity, no spin–orbit coupling and no counterpoise correction. The second continuum is C-PCM, with 1.2 times the van der Waals radii (1.32 Å for H, and at least 2.4 Å for metals) and no surface tensions. The values in a vacuum are on the same structures. There most ions with two or more negative charges don't bind their last electrons, which only the basis holds in. Open shells are unrestricted. Several fillings of the centre's open shell were tried where its levels lie close.", "water": "With outer waters, a water molecule's chemical potential is the step from (H₂O)₁₂ to (H₂O)₁₃, by the means of about 16 searches of each. Without them, it's that of one molecule in the continuum, at 55.34 mol/L.", "protons": "With outer waters, the proton's chemical potential is calculated, as the step from (H₂O)₁₂ to H⁺(H₂O)₁₂. Without them it isn't calculated: its hydration free energy is −1112.5 kJ/mol, which Tissandier and colleagues derived from measurements (as given by Kelly, Cramer and Truhlar, J. Phys. Chem. B 111, 408).", "electrons": "The electron is at the standard hydrogen electrode, with H₂ gas at 1 bar calculated in the same method.", "properties": "Charges, spins and Wiberg's bond orders are of ωB97M-V's orbitals in SMD, in intrinsic atomic orbitals that are built on the free atoms' Hartree–Fock orbitals. The frontier levels are that calculation's too, where the lowest empty one is often a diffuse state, and the dipole is about the centre of mass.", "tests": "Of 464 species that were searched again with twice the starts, 13 came out over 14 kJ/mol lower with outer waters, which is 2.5 powers of ten in a constant, and 13 as much higher. The largest fall was 25 kJ/mol. Of 925 searches of outer waters on ions that had several, 1 ended over 25 kJ/mol above their middle one, or the lower of two. Such a stray is left out, but wouldn't be noticed in a complex with a ligand, which nearly always has only one. In 189 reactions with no outer waters, ωB97M-V/def2-QZVPPD was 2.9 kJ/mol from the main method on average (4.2% of their free energies' mean size). In 189 reactions with no outer waters, ωB97M-V by Psi4 was 0.9 kJ/mol from the main method on average (1.3% of their free energies' mean size).", "runs": "The runs below include those on rival forms, whose warnings needn't apply to the forms that are used."}, "results": [{"model": "with 12 outer waters", "equation": "[Cu(C₆H₅O₃)(H₂O)₄]⁺ + e⁻ ⇌ [Cu(C₆H₅O₃)(H₂O)₂] + 2 H₂O", "known_error": "Against 76 potentials that were measured, or follow from measured constants, ωB97M-V's values with 12 outer waters were 0.20 V off on average (34% of their mean size), with a mean error of +0.12. The other methods' average misses were: PBE0-D3(BJ) 0.19, r²SCAN-D4 0.31, CCSD(T) 0.08 (on 12). Between like-charged cases that differ only in the ion or the ligand, the 104 changes were off by 35% of their measured mean size, and 96% of the 83 of 0.2 V or more had the right sign. Within one oxidation state, the 46 changes were off by 14% of their measured mean size, and 100% of the 35 of 0.2 V or more had the right sign. The check of ωB97M-V, whose marks were 0.3 V, 50% and 85%, was passed. For the 4 with this case's charges, the mean error was +0.19. For the 12 with this ion, the mean error was −0.09, with a standard deviation of 0.09. Too few have this ligand to give an error for those.", "scatter": "Independent searches of one solute's outer waters scatter by about 6 kJ/mol, which here is a standard deviation of about 0.08 in the value.", "standard potential against the hydrogen electrode, in V": {"ωB97M-V": -0.11, "PBE0-D3(BJ)": 0.08, "r²SCAN-D4": -0.15}, "agreement": "The 3 methods differ in sign, and span 0.23, or 209% of ωB97M-V's value. They share the structures and the model of the water, whose errors aren't in that spread."}, {"model": "with no outer waters", "equation": "[Cu(C₆H₅O₃)(H₂O)₄]⁺ + e⁻ ⇌ [Cu(C₆H₅O₃)(H₂O)] + 3 H₂O", "known_error": "Against 76 potentials that were measured, or follow from measured constants, ωB97M-V's values with no outer waters were 0.47 V off on average (83% of their mean size), with a mean error of +0.43. The other methods' average misses were: PBE0-D3(BJ) 0.36, r²SCAN-D4 0.27, LC-ωPBE-D3(BJ) 0.44, CCSD(T) 0.29 (on 12). Between like-charged cases that differ only in the ion or the ligand, the 104 changes were off by 29% of their measured mean size, and 99% of the 83 of 0.2 V or more had the right sign. Within one oxidation state, the 46 changes were off by 18% of their measured mean size, and 100% of the 35 of 0.2 V or more had the right sign. The check of ωB97M-V, whose marks were 0.3 V, 50% and 85%, was missed. For the 4 with this case's charges, the mean error was +0.48. For the 12 with this ion, the mean error was +0.38, with a standard deviation of 0.18. Too few have this ligand to give an error for those.", "standard potential against the hydrogen electrode, in V": {"ωB97M-V": 0.29, "PBE0-D3(BJ)": 0.11, "r²SCAN-D4": -0.11, "LC-ωPBE-D3(BJ)": 0.37}, "agreement": "The 4 methods differ in sign, and span 0.48, or 166% of ωB97M-V's value. They share the structures and the model of the water, whose errors aren't in that spread.", "in_another_continuum": {"ωB97M-V in C-PCM": 0.28}}], "free_energy's_parts_kJ_per_mol, with H₂ as the reductant": {"ωB97M-V energy in a vacuum": 1085.5, "ωB97M-V SMD solvation": 99.2, "the protons' cited hydration": -1112.5, "B3LYP-D4 nuclear motion, with spin and symmetry": -100.6, "total with no outer waters": -28.4, "ωB97M-V change to the model with outer waters": 39.2, "total with 12 outer waters": 10.8}, "species": [{"species": "[Cu(C₆H₅O₃)(H₂O)₄]⁺", "spin": "doublet", "spins_tried": ["doublet"], "ωB97M-V_⟨S²⟩": 0.752, "coordination_number": 6, "shape": "octahedral", "opposite_each_other": ["H₂O and H₂O", "H₂O and carbonyl O of C₆H₅O₃", "H₂O and phenolic O of C₆H₅O₃"], "bonds_to_the_centre": [{"donor": "phenolic O of C₆H₅O₃", "B3LYP-D4_lengths_Å": [1.942], "ωB97M-V_bond_orders": [0.27]}, {"donor": "carbonyl O of C₆H₅O₃", "B3LYP-D4_lengths_Å": [1.991], "ωB97M-V_bond_orders": [0.22]}, {"donor": "H₂O", "B3LYP-D4_lengths_Å": [2.039, 2.052, 2.42, 2.427], "ωB97M-V_bond_orders": [0.15, 0.15, 0.06, 0.06]}], "ωB97M-V_charges_e": {"Cu": 1.43, "C₆H₅O₃": -0.68, "H₂O, on average": 0.06}, "ωB97M-V_spin_on_the_centre": 0.77, "most_positive_proton": {"on": "O", "ωB97M-V_charge_e": 0.439, "B3LYP-D4_bond_length_Å": 0.972}, "ωB97M-V_levels_eV": {"highest filled": -8.369, "lowest empty": -0.376}, "ωB97M-V_dipole_D": 4.07, "ωB97M-V_SMD_solvation_energy_kJ_per_mol": -269.9, "B3LYP-D4_zero_point_energy_kJ_per_mol": 519.6, "symmetry_number": 1, "searched": {"relaxations by the learned potential": 176, "constitutions ranked by DFT": 29, "forms that DFT began to relax": 9}, "other_forms": [{"form": "[Cu(C₆H₅O₃)(H₂O)₃]⁺", "spin": "doublet", "shape": "square pyramidal", "donors": {"carbonyl O of C₆H₅O₃": 1, "phenolic O of C₆H₅O₃": 1, "H₂O": 3}, "free_energy_above_it_with_no_outer_waters_kJ_per_mol": {"ωB97M-V": -3.6, "PBE0-D3(BJ)": -6.4, "r²SCAN-D4": -3.8, "LC-ωPBE-D3(BJ)": -8.9}}, {"form": "[Cu(C₆H₅O₃)(H₂O)₂]⁺", "spin": "doublet", "shape": "square planar", "donors": {"carbonyl O of C₆H₅O₃": 1, "phenolic O of C₆H₅O₃": 1, "H₂O": 2}, "free_energy_above_it_with_no_outer_waters_kJ_per_mol": {"ωB97M-V": 1.8, "PBE0-D3(BJ)": -3.2, "r²SCAN-D4": 2.0, "LC-ωPBE-D3(BJ)": -7.9}}], "B3LYP-D4_harmonic_wavenumbers_cm⁻¹": "30 45 52 60 66 69 75 80 95 104 106 136 142 146 147 154 174 199 214 244 282 298 303 330 338 353 363 385 481 498 500 521 538 547 556 611 626 636 734 762 838 860 936 960 1033 1068 1104 1218 1279 1300 1369 1397 1414 1422 1496 1529 1568 1575 1578 1579 1600 1634 3031 3101 3166 3225 3250 3742 3743 3765 3766 3815 3818 3843 3845", "B3LYP-D4_atoms_Å": "Cu 0.000 0.000 0.000; C 2.381 -2.994 -3.090; C 2.350 -2.888 -1.609; O 3.136 -3.797 -0.977; C 3.236 -3.856 0.350; C 2.552 -3.003 1.166; C 1.708 -2.025 0.574; O 1.018 -1.173 1.246; C 1.617 -1.980 -0.869; O 0.827 -1.061 -1.400; H 3.409 -2.855 -3.467; H 2.039 -3.991 -3.414; H 1.732 -2.232 -3.537; H 3.910 -4.644 0.686; H 2.654 -3.075 2.249; O -1.998 -1.359 0.224; O -0.871 1.106 1.476; O -1.025 1.111 -1.388; O 1.742 1.677 0.111; H 2.581 1.265 -0.149; H -2.379 -1.547 -0.648; H -1.556 0.602 1.947; H -1.143 2.041 -1.132; H -0.579 1.132 -2.251; H -0.239 1.389 2.158; H -1.754 -2.230 0.573; H 1.604 2.375 -0.548", "forms_compared_with_outer_waters": {"about": "Each is from its own search, and as DFT left it. Their free energies are by ωB97M-V and the learned potential's vibrations, and are unsure by about 10 kJ/mol. ", "forms": [{"form": "[Cu(C₆H₅O₃)(H₂O)₄]⁺", "spin": "doublet", "shape": "octahedral", "donors": {"carbonyl O of C₆H₅O₃": 1, "phenolic O of C₆H₅O₃": 1, "H₂O": 4}, "free_energy_kJ_per_mol": 0}, {"form": "[Cu(C₆H₅O₃)(H₂O)₃]⁺", "spin": "doublet", "shape": "square pyramidal", "donors": {"carbonyl O of C₆H₅O₃": 1, "phenolic O of C₆H₅O₃": 1, "H₂O": 3}, "free_energy_kJ_per_mol": 12}]}, "its_clusters_with_outer_waters": [{"hydrogen_bonds_given_to_the_outer_waters": 8, "hydrogen_bonds_taken_from_them": 5, "ωB97M-V_charge_on_them_e": 0.21, "B3LYP-D4_bonds_to_the_centre_Å": {"phenolic O of C₆H₅O₃": [1.972], "carbonyl O of C₆H₅O₃": [2.019], "H₂O": [2.006, 2.015, 2.47, 2.51]}, "ωB97M-V_chemical_potential_less_that_with_no_outer_waters_kJ_per_mol": -19.1}], "the_first_cluster's_B3LYP-D4_atoms_Å": "Cu 0.000 0.000 0.000; C 2.411 -2.446 -3.557; C 2.282 -2.675 -2.096; O 2.953 -3.762 -1.646; C 2.973 -4.107 -0.359; C 2.314 -3.389 0.593; C 1.581 -2.239 0.192; O 0.917 -1.494 1.000; C 1.585 -1.887 -1.205; O 0.925 -0.787 -1.554; H 3.379 -1.968 -3.788; H 2.366 -3.402 -4.098; H 1.611 -1.787 -3.914; H 3.560 -5.007 -0.175; H 2.346 -3.698 1.638; O -1.883 -1.586 -0.207; O -0.820 0.880 1.605; O -1.024 1.294 -1.156; O 1.990 1.362 0.696; H 1.912 1.318 1.671; H -2.212 -1.626 -1.131; H -1.628 0.390 1.913; H -0.793 2.263 -1.063; H -0.943 1.067 -2.110; H -0.189 0.953 2.364; H -1.551 -2.503 -0.030; H 2.807 0.866 0.457; O 1.218 1.068 3.373; H 1.314 0.128 3.673; H 1.245 1.624 4.165; O 1.365 -1.613 3.686; H 0.603 -2.010 4.135; H 1.159 -1.677 2.722; O 2.746 0.986 -2.568; H 2.020 0.400 -2.245; H 2.470 1.879 -2.308; O 4.214 0.109 -0.388; H 3.848 0.429 -1.247; H 5.024 0.623 -0.251; O -0.794 -4.147 -2.703; H -1.418 -3.402 -2.870; H -1.167 -4.900 -3.185; O -0.467 3.877 -0.876; H 0.513 3.957 -0.734; H -0.653 4.382 -1.682; O -1.048 -4.180 0.062; H -1.861 -4.687 0.278; H -0.927 -4.285 -0.910; O 2.181 3.871 -0.291; H 2.180 2.950 0.080; H 2.795 3.847 -1.040; O -3.067 -0.548 1.975; H -3.067 -1.215 2.678; H -2.774 -1.028 1.158; O -2.435 -1.922 -2.917; H -3.290 -1.911 -3.372; H -1.894 -1.200 -3.321; O -3.394 -5.516 0.792; H -3.305 -6.481 0.851; H -4.117 -5.379 0.160; O -0.648 0.003 -3.559; H 0.062 -0.408 -3.005; H -0.236 0.258 -4.398"}, {"species": "[Cu(C₆H₅O₃)(H₂O)]", "spin": "singlet", "coordination_number": 3, "shape": "distorted T-shaped", "opposite_each_other": ["H₂O and phenolic O of C₆H₅O₃"], "bonds_to_the_centre": [{"donor": "phenolic O of C₆H₅O₃", "B3LYP-D4_lengths_Å": [1.921], "ωB97M-V_bond_orders": [0.23]}, {"donor": "carbonyl O of C₆H₅O₃", "B3LYP-D4_lengths_Å": [2.282], "ωB97M-V_bond_orders": [0.07]}, {"donor": "H₂O", "B3LYP-D4_lengths_Å": [1.957], "ωB97M-V_bond_orders": [0.18]}], "ωB97M-V_charges_e": {"Cu": 0.72, "C₆H₅O₃": -0.82, "H₂O": 0.1}, "most_positive_proton": {"on": "O", "ωB97M-V_charge_e": 0.442, "B3LYP-D4_bond_length_Å": 0.972}, "ωB97M-V_levels_eV": {"highest filled": -7.903, "lowest empty": 0.622}, "ωB97M-V_dipole_D": 3.2, "ωB97M-V_SMD_solvation_energy_kJ_per_mol": -78.3, "B3LYP-D4_zero_point_energy_kJ_per_mol": 329.1, "symmetry_number": 1, "searched": {"relaxations by the learned potential": 176, "constitutions ranked by DFT": 19, "forms that DFT began to relax": 9}, "B3LYP-D4_harmonic_wavenumbers_cm⁻¹": "23 46 48 66 110 123 135 194 196 323 331 395 423 473 509 530 540 544 612 617 719 764 837 859 929 954 1032 1064 1100 1213 1264 1300 1367 1407 1415 1424 1476 1538 1581 1612 1634 3026 3092 3166 3215 3241 3746 3814", "B3LYP-D4_atoms_Å": "Cu 0.000 0.000 0.000; C 0.221 -4.495 1.898; C 1.232 -3.738 1.111; O 2.381 -4.441 0.908; C 3.406 -3.929 0.225; C 3.364 -2.679 -0.308; C 2.194 -1.868 -0.144; O 2.084 -0.697 -0.614; C 1.083 -2.457 0.613; O -0.015 -1.750 0.793; H -0.694 -3.901 2.014; H 0.611 -4.744 2.899; H -0.032 -5.444 1.396; H 4.248 -4.618 0.154; H 4.223 -2.295 -0.861; O -0.430 1.826 -0.557; H 0.061 2.140 -1.336; H -1.366 2.002 -0.750", "forms_compared_with_outer_waters": {"about": "Each is from its own search, and as DFT left it. Their free energies are by ωB97M-V and the learned potential's vibrations, and are unsure by about 10 kJ/mol. ", "forms": [{"form": "[Cu(C₆H₅O₃)(H₂O)₂]", "spin": "singlet", "shape": "tetrahedral", "donors": {"carbonyl O of C₆H₅O₃": 1, "phenolic O of C₆H₅O₃": 1, "H₂O": 2}, "free_energy_kJ_per_mol": 0}, {"form": "[Cu(C₆H₅O₃)(H₂O)]", "spin": "singlet", "shape": "T-shaped", "donors": {"carbonyl O of C₆H₅O₃": 1, "phenolic O of C₆H₅O₃": 1, "H₂O": 1}, "free_energy_kJ_per_mol": 8}]}, "its_clusters_with_outer_waters": [{"its_form_in_this_cluster": {"form": "[Cu(C₆H₅O₃)(H₂O)₂]", "spin": "singlet", "shape": "tetrahedral", "donors": {"carbonyl O of C₆H₅O₃": 1, "phenolic O of C₆H₅O₃": 1, "H₂O": 2}}, "hydrogen_bonds_given_to_the_outer_waters": 4, "hydrogen_bonds_taken_from_them": 6, "ωB97M-V_charge_on_them_e": -0.14, "B3LYP-D4_bonds_to_the_centre_Å": {"carbonyl O of C₆H₅O₃": [2.088], "phenolic O of C₆H₅O₃": [2.17], "H₂O": [2.034, 2.324]}, "ωB97M-V_chemical_potential_less_that_with_no_outer_waters_kJ_per_mol": -14.1}], "the_first_cluster's_B3LYP-D4_atoms_Å": "Cu 0.000 0.000 0.000; C 4.604 0.991 1.897; C 3.316 1.726 2.008; O 3.367 2.852 2.760; C 2.294 3.620 2.953; C 1.084 3.317 2.404; C 0.953 2.147 1.603; O -0.149 1.801 1.045; C 2.133 1.326 1.409; O 2.050 0.237 0.671; H 4.519 -0.011 2.351; H 4.873 0.843 0.839; H 5.408 1.543 2.401; H 2.506 4.486 3.580; H 0.226 3.967 2.579; O -0.773 -0.780 -1.712; O -0.650 -1.706 1.439; H -1.264 -1.608 -1.481; H -0.027 -1.017 -2.330; H 0.246 -2.029 1.699; H -1.031 -2.352 0.810; O -0.756 3.290 -1.224; H -0.540 2.782 -0.411; H -1.311 2.666 -1.749; O -4.151 1.230 -0.448; H -3.543 1.262 -1.221; H -4.239 0.277 -0.227; O 2.000 -2.053 2.048; H 2.129 -1.215 1.526; H 2.496 -2.733 1.569; O 2.844 0.668 -1.890; H 2.461 1.558 -2.078; H 2.597 0.491 -0.947; O -2.159 -2.836 -0.630; H -2.995 -2.432 -0.283; H -2.401 -3.695 -1.004; O -2.769 2.117 1.760; H -3.239 1.822 0.940; H -1.810 2.058 1.538; O -2.266 1.348 -2.487; H -2.493 1.335 -3.429; H -1.737 0.528 -2.317; O 1.353 -1.100 -3.290; H 1.952 -0.470 -2.799; H 1.798 -1.960 -3.251; O -4.210 -1.426 0.474; H -3.801 -1.163 1.344; H -5.061 -1.835 0.690; O 1.723 3.152 -2.418; H 2.247 3.881 -2.054; H 0.833 3.241 -1.995; O -2.851 -0.570 2.659; H -1.992 -0.933 2.344; H -2.812 0.392 2.453; O -2.575 4.720 0.468; H -2.748 3.944 1.039; H -1.965 4.356 -0.208"}], "run_times": ["a search by a learned potential (OrbMol-v2, with a cheap continuum), with single points and forces by B3LYP-D4 in C-PCM water in PySCF, 2 runs (24 to 30 atoms): 759 to 2,012 s each on 8 vCPUs (AMD EPYC, Intel Xeon).", "relaxation of the likeliest forms by B3LYP-D4 in C-PCM water, in PySCF (30 atoms): 1,765 s on 16 vCPUs (AMD EPYC).", "a search by a learned potential (OrbMol-v2, with a cheap continuum), with single points by B3LYP-D4 in C-PCM water in PySCF (3 atoms): 18 s on 8 vCPUs (AMD EPYC).", "relaxation of the likeliest forms by B3LYP-D4 in C-PCM water, in PySCF (3 atoms): 17 s on 4 vCPUs (AMD EPYC).", "vibrations by B3LYP-D4 in C-PCM water, in PySCF, 2 runs (2 to 3 atoms): 5 to 7 s each on 4 vCPUs (AMD EPYC).", "def2-TZVPD single points in PySCF, in four functionals in SMD water, and in ωB97M-V also in C-PCM and a vacuum, 7 runs (2 to 24 atoms): 5 to 1,895 s each on 4 vCPUs (AMD EPYC, Intel Xeon).", "def2-TZVPD single points in PySCF, in four functionals in SMD water, and in ωB97M-V also in C-PCM and a vacuum, 2 runs (27 to 30 atoms): 1,149 to 1,501 s each on 8 vCPUs (AMD EPYC).", "vibrations by B3LYP-D4 in C-PCM water, in PySCF, 4 runs (18 to 27 atoms): 220 to 1,497 s each on 16 vCPUs (AMD EPYC).", "a search of outer waters by a learned potential (OrbMol-v2, with a cheap continuum), 4 runs (54 to 63 atoms): 1,302 to 1,440 s each on 32 vCPUs (AMD EPYC).", "relaxation with outer waters by B3LYP-D4 in C-PCM water, in PySCF, 2 runs (60 to 63 atoms): 1,764 to 2,458 s each on 32 vCPUs (AMD EPYC).", "def2-TZVPD single points in PySCF, in three functionals in SMD water, 4 runs (54 to 63 atoms): 1,065 to 1,862 s each on 32 vCPUs (AMD EPYC).", "vibrations with outer waters by B3LYP-D4 in C-PCM water, in PySCF, 8 runs (57 to 63 atoms): 1,876 to 4,781 s each on 32 vCPUs (AMD EPYC, Intel Xeon).", "relaxation of the likeliest forms by B3LYP-D4 in C-PCM water, in PySCF (24 atoms): 802 s on 8 vCPUs (Intel Xeon).", "a search for forms with more bound waters by a learned potential (OrbMol-v2, with a cheap continuum), with single points by B3LYP-D4 in C-PCM water in PySCF (21 atoms): 61 s on 8 vCPUs (Intel Xeon).", "relaxation with outer waters by B3LYP-D4 in C-PCM water, in PySCF, 2 runs (54 to 57 atoms): 779 to 968 s each on 16 vCPUs (AMD EPYC, Intel Xeon).", "relaxation by B3LYP-D4 in C-PCM water, in PySCF (2 atoms): 17 s on 4 vCPUs (AMD EPYC)."]}